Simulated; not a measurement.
{"formula": "MgSc2S4", "space_group": "Fd-3m", "property": "dielectric response", "method": {"name": "r²SCAN perturbation theory, at 0 K", "program": "dft"}, "notes": ["The indices and the reflectance, at normal incidence, hold well below the gap and above the vibrations, and the polarisability is by Clausius and Mossotti's relation.", "Tensors have x along a and y in the plane of a and b, and a Born tensor is that of the atom at its site's listed position, with a row for each direction of the field.", "The listed frequencies are harmonic, at Γ and transverse, with each degenerate set given once. Stability away from Γ wasn't calculated.", "The remaining notes are on the crystal's structure and ground state.", "The gap in r²SCAN is typically 20 to 30% too narrow, by our tests."], "caution": "Some of these results are doubtful; see the notes after them.", "values": {"static_permittivity": 13.9, "electronic_permittivity": 5.74, "ionic_permittivity": 8.11, "refractive_index": 2.4, "principal_refractive_indices": [2.396, 2.396, 2.396], "birefringence": 0.0, "reflectance_below_the_gap": 0.169, "electronic_polarisability_Å3_per_formula_unit": 22.2, "static_permittivity_tensor": [[13.9, 0, 0], [0, 13.9, 0], [0, 0, 13.9]], "electronic_permittivity_tensor": [[5.74, 0, 0], [0, 5.74, 0], [0, 0, 5.74]], "born_charges_e": [{"site": "Mg", "mean": 2.41}, {"site": "Sc", "mean": 3.55, "tensor": [[3.55, 0.84, 0.84], [0.84, 3.55, 0.84], [0.84, 0.84, 3.55]]}, {"site": "S", "mean": -2.38, "tensor": [[-2.38, 0.03, 0.03], [0.03, -2.38, 0.03], [0.03, 0.03, -2.38]]}], "infrared_active_frequencies_cm-1": [135, 230, 309, 349], "permittivity_that_each_adds": [0.12, 6.58, 0.48, 0.93], "other_optical_frequencies_cm-1": [97, 151, 188, 202, 211, 237, 265, 276, 288, 345, 358, 363], "highest_polar_longitudinal_frequency_cm-1": 415}, "structure": {"origin_choice": 2, "cell": {"a": 10.663}, "sites": [["Mg", "8a", 0.125, 0.125, 0.125], ["Sc", "16d", 0.5, 0.5, 0.5], ["S", "32e", 0.2577, 0.2577, 0.2577]], "relaxed_in": "r²SCAN", "starting_structure": "a measured one from the Crystallography Open Database"}, "ground_state": {"method": "r²SCAN", "program": "dft", "energy_above_hull_meV_per_atom": 0, "magnetic_order": "none"}, "notes_on_the_results": {"notes": ["The k-mesh may be coarse for the vibrations. It wasn't refined further, since a small error in their forces would change the static permittivity by under 4%.", "Of the 8.11 that the ions add to the mean permittivity, 6.58 comes from the vibration at 230 cm⁻¹ (kinetic energy 55% Sc and 45% S) and 0.93 from that at 349 cm⁻¹ (54% S and 41% Sc). The lowest vibration that adds 0.1 or more is at 135 cm⁻¹ (40% S, 33% Sc and 27% Mg), and adds 0.12. The polar vibrations' mean frequency, weighted by what each adds and taken over inverse squares, is 238 cm⁻¹.", "The lowest optical vibration's kinetic energy is 61% Sc and 39% S, and the highest one's 54% S and 46% Sc.", "The structure's symmetry forbids piezoelectricity."], "on_the_method": {"known_error": "In our tests against measurements, in r²SCAN, electronic permittivities over 5, in transition metals' compounds, were typically 16% too high (12 crystals), and static ones under 20 in those compounds were 13% off (10, mostly measured at room temperature)."}}, "run_times": {"this_property": ["r²SCAN DFPT Γ-point phonons, permittivity and Born charges with their ground state (14 atoms, 4×4×4 k-mesh, 4×4×4 k-mesh for the density and further k-points of its own for the field's response): 40 s on 16 vCPUs (AMD EPYC)."]}}